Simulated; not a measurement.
{"formula": "In2SnSe", "space_group": "I-42d", "property": "Mössbauer parameters", "of": {"nucleus": "119Sn"}, "method": {"name": "r²SCAN+rVV10", "program": "dft", "known_error": "In our tests its isomer shifts missed 27 measured ones by 0.12 mm/s on average, and its splittings were typically a quarter off, and too large for tin(II)."}, "notes": ["The parameters are for atoms at rest. Velocities are for the γ ray of 23.87 keV. The splitting has the sign of eQVzz, for the excited level's tabulated quadrupole moment Q of −132 mb (Stone, IAEA, INDC(NDS)-0833, 2021).", "The isomer shift is against CaSnO₃ or SnO₂, from the density at the nucleus by a straight line that is fitted to the measured shifts of 27 sites. How well it ranks similar crystals hasn't been tested.", "Spin–orbit coupling is left out, which can move the gradients at and beside In and Sn. In our tests it moved some heavy elements' by next to nothing, and Bi's in Bi₂Se₃ by over half."], "caution": "The crystal's structure or ground state is in some doubt; see the notes after the results.", "values": {"sites": {"Sn": {"isomer_shift_mm_per_s": 1.95, "quadrupole_splitting_mm_per_s": 0.07, "Vzz_1e21_V_per_m2": -0.8, "asymmetry": 0, "Vzz_axis": "along c"}}}, "structure": {"cell": {"a": 6.34, "c": 12.959}, "sites": [["In", "8d", 0.2526, 0.25, 0.125], ["Sn", "4a", 0, 0, 0], ["Se", "4b", 0, 0, 0.5]], "relaxed_in": "r²SCAN+rVV10", "starting_structure": "a calculated one from the Alexandria database"}, "ground_state": {"method": "r²SCAN+rVV10", "program": "dft", "energy_above_hull_meV_per_atom": 54, "magnetic_order": "none"}, "notes_on_the_results": {"notes": ["By Löwdin's projections, Sn's valence shell holds 1.27 s and 2.85 p electrons, of which the p orbital along the axis of Vzz holds 0.95 electrons, and the two across it 0.95 each on average. These counts move charge from anions to cations, so they compare only between sites with like neighbours, and to about 0.03 electron. In our tests an imbalance of under 0.2 electron followed the gradient poorly. In a few test crystals an s electron was worth about +3.6 mm/s of shift, and a p electron −0.4.", "The remaining notes are on the crystal's structure and ground state.", "The ground state's bands, in r²SCAN+rVV10, touch or overlap only slightly, and that functional can close a real gap."]}, "run_times": {"this_property": ["r²SCAN+rVV10 single point with electric field gradients, 2 runs (8 atoms): 14 s (800 k-points) and 21 s (1,600 k-points) on 16 vCPUs (AMD EPYC).", "r²SCAN+rVV10 single point (8 atoms, 392 k-points): 49 s on 4 vCPUs (AMD EPYC).", "Together these used 13 vCPU-minutes."]}}